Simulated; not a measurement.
{"formula": "Na3AmF8", "space_group": "I4/mmm", "property": "relaxed structure and formation energy", "method": {"name": "r²SCAN", "program": "dft", "known_error": "On compounds of Pa to Cm in our tests, with or without rVV10, it missed over 50 measured formation enthalpies by 0.07 to 0.08 eV per atom and 147 volumes by 2.2% on average."}, "notes": ["DFT took every step of the relaxation. No distortion of lower symmetry was looked for, except any that an order of spins or orbitals brings, so the crystal may be unstable against one.", "The values with spin–orbit coupling rest on a further run, with no atom moved and the spins started along c. All the others leave it out. With Pa to Cm we haven't tested the coupling's effect on the formation energy against measurement, and it can differ much between functionals and between programs.", "The hull is built from a list of measured and predicted phases of these elements, in the same method. Most of those were relaxed by a learned potential and then loosely by DFT, which in a few left the potential's cell as it was.", "In our tests the cohesive energies of Th to Cm missed by up to 1 eV per atom.", "The density takes Am's mass number as 243.", "A label such as Na1 counts that element's sites, in the structure's order.", "The formation energy is relative to bcc Na, distorted double hcp Am (antiferromagnetic in r²SCAN, unlike the real metal) and F₂ molecules.", "Our list of phases has no other structure of this formula, so none was compared.", "Nearly all the compounds of Am from which the hull is built are copies of like elements' compounds, so a missing competing phase is likelier than usual.", "A partly filled 5f shell has several states in r²SCAN, and a calculation can end in one that is up to 0.1 eV per atom above the lowest, with another gap and another ranking of the magnetic orders. In our tests against measurement, r²SCAN bound trivalent americium too weakly, by about 0.8 eV for each Am atom, and tetravalent by 0.4. So it can make americium divalent where it really isn't.", "The moments on americium are the spins alone, without the orbital moment, which opposes the spin and is usually as large or larger. The real moments on americium, and their order, may be quite different, or they may vanish.", "Americium has no stable isotope, so this crystal is radioactive.", "r²SCAN can choose the wrong magnetic order, or give one to a crystal that really has none."], "caution": "Some of these results are doubtful; see the notes after them.", "values": {"formation_energy_eV_per_atom": -3.092, "energy_above_hull_meV_per_atom": 0, "cohesive_energy_eV_per_atom": 4.14, "band_gap_eV": 0.76, "gap_is_direct": false, "least_direct_gap_eV": 0.78, "density_g_per_cm3": 4.97, "volume_Å3_per_atom": 12.93, "magnetic_order": "ferromagnetic", "kind_of_order_is_decided_in_this_method": false, "net_moment_μB_per_formula_unit": 4.0, "formation_energy_with_spin_orbit_eV_per_atom": -3.144, "band_gap_with_spin_orbit_eV": 0.73, "dimensions_of_bonding": 3, "is_polar": false, "nearest_neighbours_Å": {"Am–F": 2.17, "Na–F": 2.38}, "neighbours": {"Na1": "8 F at 2.38 Å [NaF₈ cube]", "Na2": "8 F at 2.38 Å [NaF₈ cube]", "Am": "8 F at 2.17 Å [AmF₈ cube]", "F": "1 Am at 2.17 Å and 3 Na at 2.38 Å"}, "shortest_distances_of_other_pairs_Å": {"Na–Na": 3.79, "Na–Am": 3.79}, "lowest_mixture_of_other_formulas": [{"formula": "NaAmF6", "space_group": "Fm-3m", "share_of_atoms": 0.667, "formation_energy_eV_per_atom": -3.088, "structure_is_by_analogy": true}, {"formula": "NaF", "space_group": "Fm-3m", "share_of_atoms": 0.333, "formation_energy_eV_per_atom": -2.951, "structure_is_from": "the Materials Project"}], "energy_above_that_mixture_meV_per_atom": -50}, "structure": {"cell": {"a": 5.397, "c": 10.652}, "sites": [["Na", "2a", 0, 0, 0], ["Na", "4d", 0, 0.5, 0.25], ["Am", "2b", 0, 0, 0.5], ["F", "16m", 0.2336, 0.2336, 0.3831]], "relaxed_in": "r²SCAN", "before_relaxation": {"source": "a calculated one, made by putting other elements into a structure from the Materials Project or the Crystallography Open Database, with its cell estimated from like compounds, by learned potentials and a fit to DFT's volumes", "left_out_as_compressed": true, "compared_with": "the relaxed cell, which is over 3% larger"}}, "notes_on_the_results": {"notes": ["A run with spin–orbit coupling can settle in several states, so it was started both afresh and from the saved density of a run without the coupling. The start from the density gives the values with the coupling, since it ended 34 meV per Am atom below the fresh start, which had a gap of 0.74 eV. These starts can't rule out a still lower state. Each run that read the density was on the DFT code, and its time includes a repeat of the run that saved it.", "Another state ties with parallel spins, which are shown by convention.", "Through its 8 F, each Na shares edges with 8 Na and 4 Am. Through its 8 F, Am shares edges with 12 Na.", "The relaxed crystal is itself among the listed phases, one built by analogy with a form of Na₃UF₈.", "The magnetic order is undecided, since the lowest states are too close to rank with confidence.", "A distortion to a lower symmetry strains the crystal by up to 0.8%, which is averaged out in the structure that is given.", "The band gap is indirect, from the zone-boundary point k = (0.5, 0, 0.5) to the zone-boundary point k = (0, 0, 1). Both edges of the gap belong to the majority spin. The least direct gap within one spin lies at the zone-boundary point k = (0.5, 0, 0.5). r²SCAN puts the filled 5f levels of americium too high and the empty ones too low, so the real gap may be much wider than r²SCAN's, as it was by 1.5 to 2 eV in our tests of three dioxides. Here k is in the reciprocal axes of the conventional cell."]}, "run_times": {"relaxation_and_ground_state": ["r²SCAN single point, 8 runs (spin-polarised): from 18 s (12 atoms, 75 k-points, light settings) to 47 s (12 atoms, 245 k-points) on 4 vCPUs (Intel Xeon), summing to 3.6 min.", "r²SCAN single point, 9 runs (spin-polarised): from 6 s (12 atoms, 75 k-points) to 1.8 min (24 atoms, 64 k-points, light settings) on 16 vCPUs, summing to 5.5 min.", "r²SCAN relaxation, 4 runs (spin-polarised): from 35 s (12 atoms, 128 k-points, 7 steps) to 2.3 min (24 atoms, 64 k-points, 6 steps) on 16 vCPUs, summing to 5.3 min.", "r²SCAN single point with band energies, 2 runs (12 atoms, 245 k-points, spin-polarised): 17 s (bands at 20 k-points) and 23 s (bands at 143 k-points) on 16 vCPUs (Intel Xeon).", "r²SCAN single point with band energies (12 atoms, 75 k-points, bands at 14 k-points, spin-polarised): 45 s on 4 vCPUs (Intel Xeon).", "r²SCAN+SOC single point with band energies (12 atoms, 75 k-points, bands at 14 k-points): 23 s on 16 vCPUs (AMD EPYC).", "r²SCAN+SOC single point with band energies (12 atoms, 75 k-points, bands at 14 k-points): 3.7 min on 4 vCPUs (Intel Xeon).", "Together these used 3.7 vCPU-hours."]}}